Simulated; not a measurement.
{"formula": "Ru4PdGa5", "space_group": "P4/mmm", "property": "Mössbauer parameters", "of": {"nucleus": "99Ru"}, "method": {"name": "r²SCAN", "program": "dft", "known_error": "In our tests its isomer shifts missed 11 measured ones by 0.06 mm/s on average, of a range of 1.9."}, "notes": ["The parameters are for atoms at rest. Velocities are for the γ ray of 89.4 keV. The coupling is eQVzz, for the excited level's tabulated quadrupole moment Q of +231 mb (Stone, IAEA, INDC(NDS)-0833, 2021). A site's number counts its element's sites in the structure's order.", "The hyperfine field rests on the calculated magnetic order, leaves out its orbital and dipolar parts, which can be as large, and isn't given as a value. In our tests on two oxides, with parallel spins, it was 0.9 and 2.9 times the measured one.", "The isomer shift is against Ru metal, from the density at the nucleus by a straight line that is fitted to the measured shifts of 11 sites. Four of those are complex ions, which we calculated in salts of our own choice. We haven't compared this nucleus's calculated couplings with measured ones.", "The gradients are those of the magnetic state, whose order, uneven filling of the orbitals or slight distortion can give a site a gradient or an asymmetry that the structure's symmetry forbids."], "caution": "The crystal's structure or ground state is in some doubt; see the notes after the results.", "values": {"sites": {"Ru1": {"isomer_shift_mm_per_s": -0.61, "quadrupole_coupling_mm_per_s": 0.2, "Vzz_1e21_V_per_m2": 2.64, "asymmetry": 0, "Vzz_axis": "along c", "contact_hyperfine_field_T": null}, "Ru2": {"isomer_shift_mm_per_s": -0.6, "quadrupole_coupling_mm_per_s": -0.07, "Vzz_1e21_V_per_m2": -0.85, "asymmetry": 0, "Vzz_axis": "along c", "contact_hyperfine_field_T": null}}, "mean_isomer_shift_mm_per_s": -0.6}, "structure": {"cell": {"a": 3.022, "c": 14.947}, "sites": [["Ru", "2g", 0, 0, 0.2001], ["Ru", "2g", 0, 0, 0.4007], ["Pd", "1a", 0, 0, 0], ["Ga", "1d", 0.5, 0.5, 0.5], ["Ga", "2h", 0.5, 0.5, 0.1083], ["Ga", "2h", 0.5, 0.5, 0.3022]], "relaxed_in": "r²SCAN", "starting_structure": "a calculated one from the Alexandria database"}, "ground_state": {"method": "r²SCAN", "program": "dft", "energy_above_hull_meV_per_atom": 23, "magnetic_order": "ferromagnetic", "kind_of_order_is_decided_in_this_method": false}, "notes_on_the_results": {"notes": ["At Ru1 the calculation gives a contact hyperfine field of −0.9 T, counted as positive along the crystal's net spin moment.", "At Ru2, a coarser mesh of k-points changes the quadrupole coupling by 0.01 mm/s.", "At Ru2 the calculation gives a contact hyperfine field of −3.3 T, counted as positive along the crystal's net spin moment.", "By Löwdin's projections, Ru1's d orbitals hold 7.58 electrons, and dxy + dx²−y² − (dxz + dyz)/2 − dz² is −0.02, with z along the axis of Vzz; Ru2's d orbitals hold 7.53 electrons, and dxy + dx²−y² − (dxz + dyz)/2 − dz² is 0.00, with z along the axis of Vzz. These counts move charge from anions to cations, so they compare only between sites with like neighbours, and to about 0.03 electron. A positive imbalance makes Vzz more positive, but uneven p orbitals, which aren't counted, often outweigh it.", "The remaining notes are on the crystal's structure and ground state.", "The magnetic order is undecided, since the lowest states are too close to rank with confidence. DFT often gives a metal weak moments that the real one lacks, so this one's may not be real."]}, "run_times": {"this_property": ["r²SCAN single point with electric field gradients, 2 runs (10 atoms, spin-polarised): 55 s (1,350 k-points) and 85 s (2,888 k-points) on 16 vCPUs (AMD EPYC).", "r²SCAN single point (10 atoms, 676 k-points, spin-polarised): 35 s on 16 vCPUs (AMD EPYC).", "Together these used 47 vCPU-minutes."]}}